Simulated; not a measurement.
{"formula": "Ni5Ti(PO4)6", "space_group": "R3", "property": "plasma frequency and Fermi velocity", "method": {"name": "r²SCAN+U (U = 2.4 eV on Ni and 1.4 eV on Ti)", "program": "The DFT code and BoltzTraP2 26.3.1", "known_error": "In our tests on 28 metals, its plasma frequencies missed the measured ones by 13% in the median and were mostly too high, most of all in the magnets Fe and FeSn, at 1.7 and 2.6 times the measured."}, "notes": ["BoltzTraP2 interpolated the bands from 226 irreducible k-points. The sums over the Fermi surface are at 300 K, without spin–orbit coupling. The plasma frequency is Drude's, unscreened. All electrons are taken to have one mean free path λ, which isn't calculated. Correlations that make electrons heavier are left out.", "These figures depend on the U, and this method can leave a real Mott insulator metallic.", "These are the figures of the magnetic order that is given, and can change much with that order.", "The remaining notes are on the crystal's structure and ground state.", "r²SCAN+U can choose the wrong magnetic order, or give one to a crystal that really has none."], "caution": "The crystal's structure or ground state is in some doubt; see the notes after the results.", "structure": {"cell": {"a": 8.495, "c": 20.28}, "sites": [["Ni", "3a", 0, 0, 0], ["Ni", "3a", 0, 0, 0.1398], ["Ni", "3a", 0, 0, 0.2798], ["Ni", "3a", 0, 0, 0.5017], ["Ni", "3a", 0, 0, 0.6417], ["Ti", "3a", 0, 0, 0.7856], ["P", "9b", 0.0009, 0.3006, 0.8917], ["P", "9b", 0.0384, 0.6704, 0.0591], ["O", "9b", -0.0118, 0.7965, 0.454], ["O", "9b", -0.009, 0.8218, 0.067], ["O", "9b", 0.0389, 0.2228, 0.9546], ["O", "9b", 0.0413, 0.1929, 0.5704], ["O", "9b", 0.1434, 0.6879, 0.9955], ["O", "9b", 0.1498, 0.4732, 0.499], ["O", "9b", 0.1539, 0.4931, 0.8784], ["O", "9b", 0.179, 0.7014, 0.3838]], "relaxed_in": "r²SCAN+U (U = 2.4 eV on Ni and 1.4 eV on Ti)", "starting_structure": "a calculated one from the Materials Project"}, "values": {"plasma_frequency_eV": 0.65, "rms_fermi_velocity_1e5_m_per_s": 1.04, "resistivity_times_mean_free_path_1e-16_ohm_m2": 130, "lowest_plasma_frequency_eV": 0.65, "highest_plasma_frequency_eV": 0.66, "resistivity_times_mean_free_path_along_best_axis_1e-16_ohm_m2": 124, "resistivity_times_mean_free_path_along_worst_axis_1e-16_ohm_m2": 134, "spin_polarisation_of_current_percent": -100}, "ground_state": {"method": "r²SCAN+U", "program": "dft", "energy_above_hull_meV_per_atom": 126, "magnetic_order": "ferrimagnetic"}, "notes_on_the_results": {"notes": ["The plasma frequency is 0.65 eV in the ab plane and 0.66 along c, with a root mean square of 0.65.", "The resistivity times λ is 134 × 10⁻¹⁶ Ω m² in the ab plane and 124 along c, with a harmonic mean of 130.", "The mean plasma frequency is 0.00 eV for the majority spin and 0.65 eV for the minority spin, which add in squares. In these sums the two spins have 0.00 and 0.18 states per eV and atom. With one relaxation time, the current's spin polarisation is 100%, in favour of the minority spin.", "The remaining notes are on the crystal's structure and ground state.", "The Ni ions lie on a symmetry axis and, by a rough count from the net moment, may have their d level partly filled, and no run started from a Jahn–Teller distortion that alternates from ion to ion. So r²SCAN+U could have missed a gap that needs such a distortion, or an order of the orbitals or charges.", "The ground state's Fermi level lies about 0.6 eV below a gap of about 2.6 eV, with 4 holes between them for every 36 atoms.", "The crystal comes out as a metal with its U, which suits insulators: a U favours moments, and an order of charges or orbitals that would open a gap can be missed."]}, "run_times": {"this_property": ["r²SCAN+U single point with band energies, 7 runs (36 atoms, 6×6×6 k-mesh, spin-polarised): from 84 s (bands at 40 k-points) to 4.8 min (bands at 226 k-points) on 16 vCPUs (AMD EPYC), summing to 22 min.", "BoltzTraP2, band interpolation and Boltzmann transport, 3 runs (36 atoms, 12 bands): from 2 s (40 irreducible k-points) to 3 s (226 irreducible k-points) on 4 vCPUs (Intel Xeon), summing to 8 s.", "Together these used 5.8 vCPU-hours."]}}